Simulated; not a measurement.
{"film": "amorphous In–Ga–Zn oxide (In:Ga:Zn = 2:1:1)", "defect": "one added H", "method": "Plane-wave PAW DFT in VASP 6.6.1, with the potentials In_d, Ga_d_GW, Zn, O and H, at 450 eV, in a periodic amorphous cell of about 72 metal atoms, made self-consistent at the one k-point (¼, ¼, ¼). Each run begins with a rough one in PBEsol, which in a charged cell gives a BRMIX warning, as it starts from neutral atoms. Every run is a single point at a structure that r²SCAN relaxed in our DFT code, in a cell that a learned potential had quenched. A defect's structure is a minimum from a search about one site. It needn't be the lowest there, nor its charge the stable one. The cell has one defect for about 100 O, and a uniform background cancels any charge. Its O are matched to the perfect film's by the least movement, which also names any vacant site, and a distance from the defect is from the nearest of that site and its H. The O K edge is the absorption of X-rays by one O's 1s electron, in the dipole approximation, as the mean of three polarisations. The cell is made self-consistent, without spin, with a whole 1s electron or half of one taken from that O and from the cell, in the meta-GGA r²SCAN or LAK. With that density held, the empty levels are found at four special k-points. A line's energy is its level, plus the cost in total energy of the whole hole in the same functional, plus one constant for each method, which puts crystalline ZnO's highest peak at 537.6 eV, the median of seven published spectra, which span 1.1 eV. Lines are Gaussians, 1 eV wide at half height, and there are no vibrations or excitations of a second electron. Everything is for 528 to 548 eV. The edge is where the cross-section first reaches 0.25 Mb, the mean energy is weighted by it, and a peak is a maximum that stands out by 3% of the highest. An initial-state shift is the depth of r²SCAN's 1s level with no hole, less the mean in the perfect cell. For that, the levels of the half of the atoms that lie furthest from the defect are aligned with the perfect cell's. The O is the hydroxyl's, or at a vacancy the one within 4 Å whose level the vacancy changes most, up or down. It's compared with the O at the same site of the perfect film. A film's spectrum would be the mean over all its O. The initial-state shifts aren't corrected for the charged defect's periodic images or background. In, Ga and Zn count as bonded to O within 2.65, 2.35 and 2.5 Å, and to H within 2.45, 2.2 and 2.25, and H to O within 1.3.", "film's_making": "The film is modelled by 8 cubic, periodic and stoichiometric cells of 171 atoms, with no surface and no hydrogen of their own. A learned potential cooled each from a melt, at 10 K/ps from 1,900 to 700 K, at no pressure. r²SCAN relaxed the cells to zero pressure, though a cube keeps a shear stress of about 1 GPa, and aged them: it put a vacancy (neutral, and +2) or a proton at each O, or a hydride beside each metal atom, relaxed, undid that and relaxed again, and kept any form that was over 0.04 eV lower with no O–O or metal–metal bond. A wider search can still find lower ones. A sputtered or ALD film isn't made so, and its structure may differ.", "known_errors": "At three sites in r²SCAN with a whole hole, a 3×3×3 mesh in place of the four k-points changed the cross-section by 1% on average, and moved the edge and peaks by at most 0.1 eV, though a faint peak can come or go. No larger cell was tried, and no second code has repeated a spectrum.", "lab_check": "Six measured peaks of crystalline β-Ga₂O₃, In₂O₃ and Mg(OH)₂ were compared with our nearest ones. On the scale that we had fixed beforehand, from the highest peaks of ZnO and MgO, r²SCAN's with a whole hole were 1.0 eV off on average, or 30% of the peaks' spacing, which misses our bar of 15%. That matched different peaks of MgO, so after seeing the spectra we set the scale here on ZnO alone. On it the miss is 0.5 eV (15%) with a whole hole in either functional, which is no fresh test. Half a hole does as well on the oxides, but gives no separate first peak in the hydroxide. The heights weren't checked, and we found no measured spectrum of a film like these or of a defect.", "series": "O K edges: added H atoms in amorphous In–Ga–Zn oxide (In:Ga:Zn = 2:1:1)", "cell": {"name": "cell 6, site 99", "atoms_with_no_defect": "In36 Ga18 Zn18 O99", "side_Å": 13.0, "film's_density_g/cm³": 6.1}, "charge": "+1", "hydrogen_is": "a hydroxyl", "atoms_within_4_Å_of_the_defect_or_described_below,_by_their_numbers_in_this_cell,_xyz_in_Å": "H 171: 0.00 0.00 0.00; O 114: 0.75 0.66 0.14; O 145: -1.30 -0.95 -0.28; Ga 36: -0.66 -1.22 -1.98; In 5: -0.58 2.29 0.94; Zn 58: 1.57 1.25 -1.59; In 22: 1.52 -0.04 2.06; O 123: -0.02 0.37 -2.66; O 138: -0.32 0.89 2.56; O 84: 0.44 -1.80 2.18; Zn 61: -3.00 0.05 -0.27; In 30: -1.70 -2.23 1.42; O 99: 0.71 -2.48 -1.81; O 80: -2.56 1.91 0.33; O 89: -0.59 2.87 -1.35; Ga 52: -0.79 2.00 -3.02; O 94: 2.92 0.05 -2.40; O 152: 3.54 -0.40 1.41; O 151: 3.32 1.93 -0.37; O 72: -3.54 -0.94 1.31; O 144: 1.03 3.63 0.95", "O": "atom 114", "is": "a hydroxyl's O", "neighbours_(and_how_many_O_each_metal_has)": "Zn at 2.00 Å (5 O), In at 2.18 Å (6 O), In at 2.25 Å (6 O); H at 1.007 Å", "from_the_defect_Å": 1.01, "in_the_perfect_film": "Zn at 1.95 Å (4 O), In at 2.16 Å (6 O), In at 2.18 Å (6 O), In at 2.24 Å (5 O)", "moved_from_there_Å": 0.88, "initial-state_shift_in_r²SCAN_eV": 0.85, "of_which_the_change_from_the_perfect_film_eV": 0.66, "absorption_in_the_perfect_film": {"cross-section_in_Mb_at_every_0.5_eV_from_528_eV": {"r²SCAN, whole hole": "0.00 0.00 0.00 0.00 0.00 0.01 0.04 0.12 0.32 0.64 0.89 0.91 0.80 0.69 0.69 0.75 0.81 0.84 0.83 0.79 0.75 0.70 0.63 0.62 0.66 0.69 0.62 0.48 0.36 0.31 0.31 0.32 0.31 0.30 0.29 0.30 0.34 0.35 0.35 0.32 0.30", "r²SCAN, half a hole": "0.00 0.00 0.00 0.00 0.01 0.03 0.09 0.21 0.40 0.63 0.85 0.90 0.73 0.69 0.76 0.82 0.90 0.94 0.94 0.98 0.97 0.85 0.77 0.80 0.89 0.90 0.79 0.61 0.47 0.43 0.42 0.41 0.38 0.36 0.35 0.37 0.38 0.39 0.37 0.35 0.35", "LAK, whole hole": "0.00 0.00 0.00 0.00 0.00 0.01 0.04 0.13 0.35 0.66 0.87 0.89 0.79 0.69 0.68 0.74 0.78 0.81 0.79 0.73 0.69 0.65 0.60 0.59 0.63 0.66 0.60 0.49 0.37 0.30 0.31 0.32 0.31 0.30 0.29 0.31 0.34 0.35 0.34 0.30 0.29"}, "peaks_in_eV_(and_Mb)": {"r²SCAN, whole hole": "533.3 (0.92), 536.7 (0.84), 540.4 (0.69), 546.7 (0.35)", "r²SCAN, half a hole": "533.3 (0.91), 537.7 (0.99), 540.3 (0.91), 546.4 (0.39)", "LAK, whole hole": "533.2 (0.90), 536.6 (0.81), 540.4 (0.66), 546.5 (0.35)"}, "edge_eV": {"r²SCAN, whole hole": 531.86, "r²SCAN, half a hole": 531.64, "LAK, whole hole": 531.81}, "mean_energy_eV": {"r²SCAN, whole hole": 538.41, "r²SCAN, half a hole": 538.61, "LAK, whole hole": 538.39}}, "absorption_with_the_defect": {"cross-section_in_Mb_at_every_0.5_eV_from_528_eV": {"r²SCAN, whole hole": "0.00 0.00 0.00 0.00 0.00 0.00 0.00 0.00 0.01 0.04 0.10 0.24 0.44 0.58 0.65 0.65 0.70 0.84 1.03 1.08 1.08 1.25 1.44 1.41 1.16 0.86 0.66 0.58 0.49 0.42 0.40 0.40 0.38 0.34 0.30 0.32 0.34 0.35 0.37 0.39 0.37", "r²SCAN, half a hole": "0.00 0.00 0.00 0.00 0.00 0.00 0.00 0.01 0.03 0.07 0.15 0.26 0.39 0.53 0.59 0.56 0.60 0.71 0.77 0.81 0.86 0.97 1.15 1.27 1.30 1.36 1.40 1.17 0.85 0.69 0.63 0.58 0.52 0.43 0.41 0.42 0.41 0.43 0.47 0.47 0.42", "LAK, whole hole": "0.00 0.00 0.00 0.00 0.00 0.00 0.00 0.00 0.01 0.03 0.09 0.21 0.40 0.56 0.64 0.68 0.73 0.85 1.03 1.07 1.07 1.22 1.38 1.36 1.14 0.85 0.64 0.57 0.49 0.41 0.38 0.39 0.38 0.35 0.32 0.32 0.34 0.34 0.36 0.38 0.37"}, "peaks_in_eV_(and_Mb)": {"r²SCAN, whole hole": "539.2 (1.46)", "r²SCAN, half a hole": "540.8 (1.41), 547.3 (0.48)", "LAK, whole hole": "539.2 (1.40)"}, "edge_eV": {"r²SCAN, whole hole": 533.53, "r²SCAN, half a hole": 533.45, "LAK, whole hole": 533.61}, "mean_energy_eV": {"r²SCAN, whole hole": 539.58, "r²SCAN, half a hole": 540.23, "LAK, whole hole": 539.6}}, "change_from_the_perfect_film_eV": {"edge": {"r²SCAN, whole hole": 1.67, "r²SCAN, half a hole": 1.81, "LAK, whole hole": 1.79}, "mean energy": {"r²SCAN, whole hole": 1.18, "r²SCAN, half a hole": 1.62, "LAK, whole hole": 1.21}}, "run_times": ["r²SCAN ground state, with core levels and field gradients, in VASP, 2 runs (171 to 172 atoms): 719 to 761 s each on 16 vCPUs (AMD EPYC).", "r²SCAN single point with a core hole, and its absorption at that density, in VASP, 2 runs (171 to 172 atoms): 2,654 to 2,991 s each on 16 vCPUs (AMD EPYC).", "r²SCAN single point with half a core hole, and its absorption at that density, in VASP, 2 runs (171 to 172 atoms): 2,237 to 2,469 s each on 16 vCPUs (AMD EPYC).", "LAK single point with a core hole, and its absorption at that density, in VASP, 2 runs (171 to 172 atoms): 2,304 to 2,714 s each on 16 vCPUs (AMD EPYC).", "LAK ground state, with core levels and field gradients, in VASP, 2 runs (171 to 172 atoms): 592 to 664 s each on 16 vCPUs (AMD EPYC)."]}